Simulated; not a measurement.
{"formula": "BaIr4In2Sn4", "space_group": "I-42m", "property": "Mössbauer parameters", "of": {"nucleus": "193Ir"}, "method": {"name": "r²SCAN", "program": "dft", "known_error": "These runs use's own PAW data, which differ from the ground state's."}, "notes": ["Spin–orbit coupling is left out, which can move the gradients at and beside Ir, In and Sn. In our tests it moved some heavy elements' by next to nothing, and Bi's in Bi₂Se₃ by over half.", "The remaining notes are on the crystal's structure and ground state.", "In an intermetallic compound, boride, carbide or silicide of a transition metal, the gap in r²SCAN can be too wide as well as too narrow.", "With spin–orbit coupling a gap in r²SCAN is usually too narrow, so it needn't be nearer the real one than the gap without."], "structure": {"cell": {"a": 7.13, "c": 9.623}, "sites": [["Ba", "2a", 0, 0, 0], ["Ir", "8i", 0.1635, 0.1635, 0.4125], ["In", "4c", 0, 0.5, 0], ["Sn", "8i", 0.1822, 0.1822, 0.698]], "relaxed_in": "r²SCAN", "starting_structure": "a calculated one, made by putting other elements into a structure from the Materials Project or the Crystallography Open Database and relaxing it with the learned potential PET-OMat"}, "values": {"sites": {"Ir": {"isomer_shift_mm_per_s": -0.72, "quadrupole_splitting_mm_per_s": -1.69, "Vzz_1e21_V_per_m2": -10.7, "asymmetry": 0.38, "Vzz_axis": "towards a neighbouring Sn"}}}, "ground_state": {"method": "r²SCAN", "program": "dft", "energy_above_hull_meV_per_atom": 0, "magnetic_order": "none"}, "notes_on_the_results": {"notes": ["The parameters are for atoms at rest. Velocities are for the γ ray of 73 keV. The splitting has the sign of eQVzz, for the ground level's tabulated quadrupole moment Q of +751 mb (Stone, IAEA, INDC(NDS)-0833, 2021).", "By Löwdin's projections in the DFT code, Ir's d orbitals hold 8.18 electrons, and dxy + dx²−y² − (dxz + dyz)/2 − dz² is +0.04, with z along the axis of Vzz. These counts move charge from anions to cations, so they compare only between sites with like neighbours, and to about 0.03 electron. A positive imbalance makes Vzz more positive, but uneven p orbitals, which aren't counted, often outweigh it.", "The isomer shift is against Ir metal, from the density at the nucleus by a straight line that is fitted to the measured shifts of 7 sites. So few sites make the known error itself unsure, and five of them are complex ions, which we calculated in salts of our own choice.", "The remaining notes are on the crystal's structure and ground state.", "Spin–orbit coupling takes the ground state's density of states at the Fermi level from 0.00 to 0.03 per eV per atom."]}, "run_times": {"this_property": ["r²SCAN single point with electric field gradients (11 atoms, 192 k-points): 51 s on 4 vCPUs (Intel Xeon).", "r²SCAN single point (11 atoms, 192 k-points): 27 s on 4 vCPUs (AMD EPYC).", "Together these used 5.2 vCPU-minutes."]}}